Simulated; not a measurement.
{"formula": "C10H14AgNO6S", "space_group": "P2_1", "property": "Bader charges", "method": {"name": "r²SCAN+rVV10, with Bader's analysis of the density", "program": "our DFT code", "known_error": "In our tests on over 100 crystals, our DFT code's and VASP's mean charges of an element differed by 0.01 e in the median, and by about 0.3 e at most, in perchlorates, where our DFT code's match a calculation with all the electrons."}, "notes": ["Sites are numbered by element in the order of the structure's list, and are given only where an element's atoms differ by 0.05 e or more.", "A Bader charge is not an oxidation state: in a salt it's usually smaller, and in an alloy it also counts how the atoms share the space.", "Our own script averages the atoms' charges, and gives any maximum of the density on a bond between two like atoms of a non-metal or metalloid to those atoms.", "The remaining notes are on the crystal's structure and ground state.", "r²SCAN+rVV10 puts Cu's and Ag's filled d levels too high, so such a compound's gap is typically 0.6 to 1.1 eV too narrow, and can close."], "caution": "The crystal's structure or ground state is in some doubt; see the notes after the results.", "values": {"mean_charges_e": {"Ag": 0.68, "C": -0.01, "O": -1.32, "N": -1.25, "H": 0.37, "S": 3.38}, "charges_of_unlike_sites_e": {"C1": 0.42, "C2": -0.04, "C3": -0.04, "C4": -0.04, "C5": -0.03, "C6": -0.03, "C7": -0.01, "C8": -0.04, "C9": -0.06, "C10": -0.2, "O1": -1.22, "O2": -1.4, "O3": -1.41, "O4": -1.25, "O5": -1.23, "O6": -1.42, "H1": 0.08, "H2": 0.42, "H3": 0.63, "H4": 0.64, "H5": 0.47, "H6": 0.08, "H7": 0.08, "H8": 0.63, "H9": 0.64, "H10": 0.1, "H11": 0.63, "H12": 0.07, "H13": 0.08, "H14": 0.62}, "mean_basin_volumes_Å3": {"Ag": 22.4, "C": 9.9, "O": 17.9, "N": 14.1, "H": 3.8, "S": 5.0}}, "structure": {"cell": {"a": 9.161, "b": 8.489, "c": 8.978, "beta": 118.56}, "sites": [["Ag", "2a", 0.2553, -0.0189, 0.2595], ["C", "2a", 0.0606, 0.6267, 0.0716], ["C", "2a", 0.0899, 0.5415, 0.2146], ["C", "2a", 0.1876, 0.6384, 0.0248], ["C", "2a", 0.2392, 0.4573, 0.3059], ["C", "2a", 0.2653, 0.3646, 0.4474], ["C", "2a", 0.3332, 0.5571, 0.1109], ["C", "2a", 0.3626, 0.4592, 0.2503], ["C", "2a", 0.4064, 0.2759, 0.5313], ["C", "2a", 0.4726, 0.7739, 0.5235], ["C", "2a", 0.4958, 0.8615, 0.6628], ["O", "2a", 0.0497, 0.9661, 0.3248], ["O", "2a", 0.2574, 0.6922, 0.6562], ["O", "2a", 0.2356, 0.9775, 0.6736], ["O", "2a", 0.2415, 0.2712, 0.8168], ["O", "2a", 0.4335, 1.0175, 0.1589], ["O", "2a", 0.4357, 0.831, 0.9187], ["N", "2a", 0.0925, 0.1928, 1.0324], ["H", "2a", -0.0036, 0.535, 0.2559], ["H", "2a", 0.0895, 0.284, 0.1035], ["H", "2a", 0.0944, 0.9648, 0.4476], ["H", "2a", 0.0482, 0.3984, 0.7248], ["H", "2a", 0.1628, 0.2159, 0.9749], ["H", "2a", 0.1713, 0.3644, 0.4882], ["H", "2a", 0.1656, 0.7078, 0.9145], ["H", "2a", 0.2467, 0.1689, 0.77], ["H", "2a", 0.4282, 0.9463, 0.0705], ["H", "2a", 0.3659, 0.6967, 0.4635], ["H", "2a", 0.3517, 0.2888, 0.9122], ["H", "2a", 0.4255, 0.2058, 0.6397], ["H", "2a", 0.4257, 0.568, 0.0693], ["H", "2a", 0.5504, 1.0389, 0.2347], ["S", "2a", 0.3445, 0.8376, 0.7323]], "relaxed_in": "r²SCAN+rVV10", "starting_structure": "a measured one from the Crystallography Open Database"}, "ground_state": {"method": "r²SCAN+rVV10", "program": "our DFT code", "energy_above_hull_meV_per_atom": 179, "magnetic_order": "none"}, "notes_on_the_results": {"notes": ["The remaining notes are on the crystal's structure and ground state.", "The crystal's relaxation moved far from the starting structure.", "Its volume ends 10% smaller and its cell's c ends 6% shorter than in the measured structure from which it began. The calculation leaves out thermal and zero-point expansion."]}, "run_times": {"this_property": ["Our DFT code, r²SCAN+rVV10 single point with Bader charges (66 atoms, 72 k-points): 58 s on 16 vCPUs (Intel Xeon)."]}}